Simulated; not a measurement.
{"formula": "AlI3", "space_group": "P2_1/c", "property": "relaxed structure and ground state", "method": {"name": "rev-vdW-DF2", "program": "VASP 6.6.1", "in_general": "The crystal is relaxed with density functional theory in VASP, a plane-wave PAW code, using rev-vdW-DF2, a nonlocal van der Waals functional, with spin. DFT starts from a learned potential's guess (PET-MAD or PET-OMat) where that lies near the starting structure, and from the starting structure too where the guess goes far. A few collinear magnetic orders are tried wherever a moment survives, and the relaxation keeps the starting symmetry unless such an order lowers it. All this is at 0 K, for perfectly ordered crystals, without zero-point energy, spin–orbit coupling or a Hubbard U. VASP gives the energies, forces and stresses, and our own optimiser moves the atoms and the cell, with the stress corrected for the finite cutoff.", "caveats": ["Spin–orbit coupling, which is left out, may narrow this gap. In our tests on 207 iodides, pooled over methods from PBE and r²SCAN to hybrids and G₀W₀, it took 0.2 eV off the gap in the median, and up to 0.5."]}, "values": {"volume_Å3_per_atom": 40.74, "density_g_per_cm3": 4.15, "formation_energy_eV_per_atom": -0.637, "band_gap_eV": 2.89, "least_direct_gap_eV": 2.91, "magnetic_order": "none"}, "structure": {"cell": {"a": 9.582, "b": 6.02, "c": 11.873, "beta": 107.88}, "sites": [["Al", "4e", 0.1961, 0.0014, 0.0486], ["I", "4e", 0.0007, 0.7325, 0.3805], ["I", "4e", 0.3302, 0.2442, 0.4511], ["I", "4e", 0.3321, 0.7517, 0.7124]], "relaxed_in": "rev-vdW-DF2", "starting_structure": "a measured one from the Crystallography Open Database", "before_relaxation": {"space_group": "P2_1/c", "cell": {"a": 9.591, "b": 6.069, "c": 11.902, "beta": 108.05}, "sites": [["Al", "4e", 0.1947, 0.0019, 0.0485], ["I", "4e", 0.0008, 0.7312, 0.3833], ["I", "4e", 0.3274, 0.2495, 0.4538], ["I", "4e", 0.3295, 0.7448, 0.7094]]}}, "measured": ["Measured at an unlisted temperature: a = 9.591 Å, b = 6.069 Å, c = 11.902 Å and β = 108.05° (Zeitschrift für Kristallographie 219, 88, 2004; COD 8104000). The relaxed volume is 1.1% smaller. In the measured cell, the relaxed fractional coordinates put every atom within 0.06 Å of its measured place."], "notes_on_the_results": {"notes": ["Relaxed AlI₃: space group P2_1/c, 16 atoms in the primitive cell, 40.74 Å³ per atom, 4.15 g/cm³", "Neighbours: Al has 4 I (2 at 2.50 and 2 at 2.68 Å) [AlI₄ tetrahedron, angles 96 to 121°]. I1 has 2 Al at 2.68 Å (84° apart). I2 has 1 Al at 2.50 Å. I3 has 1 Al at 2.50 Å. The shortest Al–Al distance is 3.58 Å.", "The strongest bonds, judged by their lengths, form separate Al₂I₆ groups, and the shortest contact between those is I–I at 4.12 Å.", "Formation energy: −0.637 eV per atom, from fcc Al (space group Fm-3m) and solid I₂ (space group Cmce).", "Magnetism: no moments survive from a start with parallel spins.", "Band gap (rev-vdW-DF2): 2.89 eV, indirect, from a point near k = (0.34, 0.36, 0.3) to Γ. The least direct gap is 2.91 eV, at Γ. Spin–orbit coupling, which is left out, may narrow this gap. In our tests on 207 iodides, pooled over methods from PBE and r²SCAN to hybrids and G₀W₀, it took 0.2 eV off the gap in the median, and up to 0.5. Here k is in the reciprocal axes of the conventional cell."]}, "run_times": {"this_calculation": ["VASP, rev-vdW-DF2 single point (16 atoms, 9 k-points, spin-polarised, light settings): 53 s on 32 vCPUs (AMD EPYC).", "The learned potential PET-OMat, finite-difference Hessian to precondition DFT's relaxation, 2 runs (16 atoms): 11 s each on 4 vCPUs (AMD EPYC).", "VASP, rev-vdW-DF2 relaxation, 2 runs (16 atoms): 3.1 min (36 k-points, 3 steps) and 3.8 min (9 k-points, 7 steps) on 32 vCPUs.", "VASP, rev-vdW-DF2 single point with band energies (16 atoms, 18 k-points, bands at 102 k-points): 3.1 min on 32 vCPUs (AMD EPYC).", "Together these used 5.8 vCPU-hours."]}}